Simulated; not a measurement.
{"formula": "Y12Pd5In", "space_group": "Immm", "property": "orbital make-up of the electronic states", "method": {"name": "r²SCAN, with Löwdin's projections of the states", "program": "our DFT code", "known_error": "In our tests on 61 crystals, our DFT code and VASP agreed within 0.05 eV on a centre and 1 point on a share nine times in ten, but another choice of orbitals often changes a share by 10 to 60% of itself, and typically moves a centre by 0.1 eV, or by 0.3 for an early metal's d and 0.7 for a metal's p."}, "notes": ["Our DFT code projects the states on free atoms' orbitals, made orthogonal by Löwdin's method, and our own script averages over energy, so counts and shares are approximate.", "A shell's centre is the mean energy of the middle 80% of its filled states, over all its element's atoms, and its marks are the means around their 10% and 90% points. Its count includes its share of the bonds, so a formally empty shell has one too.", "Energies are from the Fermi level, and states are counted down to −12 eV, or −17 for Y 4d, In 5s and In 5p. A shell may have gaps between its marks, so its centre is a mean and needn't be a level. Weight in a distant band can pull a mark far out, and the centre too.", "Densities of states are of both spins, and are converged to about 5%, except beside narrow peaks and in dips. Those at the Fermi level are averaged over about 0.1 eV, so beside a steep edge they take in its tail.", "The rest of the states lies in shells that aren't named, such as most elements' outer s, or in no orbital, as between the atoms. Most metals' empty p shells aren't projected on, so their neighbours' counts and shares take in part of that weight.", "The d shell of Y is wide enough to take in part of the neighbours' states, so its weight in the filled states and at the Fermi level can be too high.", "These states are calculated without spin–orbit coupling, which would split In 5p."], "values": {"filled_shells": {"Y 4d": {"electrons_per_atom": 2.0, "centre_eV": -1.55, "lower_mark_eV": -4.0, "upper_mark_eV": -0.2}, "Pd 4d": {"electrons_per_atom": 9.2, "centre_eV": -3.67, "lower_mark_eV": -4.4, "upper_mark_eV": -2.8}, "In 5s": {"electrons_per_atom": 1.2, "centre_eV": -5.67, "lower_mark_eV": -6.2, "upper_mark_eV": -3.6}, "In 5p": {"electrons_per_atom": 2.7, "centre_eV": -1.63, "lower_mark_eV": -3.2, "upper_mark_eV": -0.6}}, "states_at_the_fermi_level_per_eV_per_atom": 0.79, "mean_states_per_eV_per_atom_in_ranges_from_the_fermi_level": {"−1.5 to 0 eV": 0.72, "−0.3 to 0 eV": 0.79, "0 to 0.3 eV": 0.76, "0 to 1.5 eV": 1.17}, "shares_at_the_fermi_level_percent": {"Y 4d": 74, "Pd 4d": 5, "In 5p": 2, "the rest": 19}, "states_at_the_fermi_level_per_eV_per_atom_of_its_element": {"Y 4d": 0.89, "Pd 4d": 0.13, "In 5s": 0.012, "In 5p": 0.35}}, "structure": {"cell": {"a": 9.509, "b": 9.79, "c": 10.245}, "sites": [["Y", "8l", 0, 0.1899, 0.2218], ["Y", "8m", 0.3005, 0, 0.3271], ["Y", "8n", 0.292, 0.1816, 0], ["Pd", "2a", 0, 0, 0], ["Pd", "4g", 0, 0.3512, 0], ["Pd", "4j", 0.5, 0, 0.1341], ["In", "2c", 0.5, 0.5, 0]], "relaxed_in": "r²SCAN", "starting_structure": "a calculated one from the Alexandria database"}, "ground_state": {"method": "r²SCAN", "program": "our DFT code", "energy_above_hull_meV_per_atom": 4, "magnetic_order": "none"}, "notes_on_the_results": {"notes": ["Within 1.5 eV of the Fermi level the density of states, per eV and atom and averaged over about 0.1 eV, is highest (1.75) at +1.05 eV. Within 1.5 eV of the Fermi level it is lowest (0.39) at −1.35 eV."]}, "run_times": {"this_property": ["Our DFT code, r²SCAN single point with density of states (18 atoms, 5×5×5 k-mesh, 10×10×10 k-mesh for the density of states): 53 s on 16 vCPUs (AMD EPYC)."]}}